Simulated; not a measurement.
{"formula": "Sc6RhO12", "space_group": "R-3", "property": "relaxed structure and formation energy", "method": {"name": "r²SCAN", "program": "dft", "known_error": "On oxides and halides in our tests, it missed measured formation enthalpies by 0.07 eV per atom and volumes by 1% on average. Its competing phases and elements may have used any of our builds. Put on one zero, their energies agreed within 0.13 meV per atom in nine of ten, but about one magnetic run in fifty ended in another state."}, "notes": ["A learned potential took the relaxation's first steps, and DFT finished it. No distortion of lower symmetry was looked for, except any that an order of spins or orbitals brings, so the crystal may be unstable against one.", "The hull is built from a list of measured and predicted phases of these elements, in the same method. Most of those were relaxed by a learned potential and then loosely by DFT, which in a few left the potential's cell as it was.", "In our tests the cohesive energies of 22 transition metals missed by 0.4 eV per atom on average, and a compound carries its elements' errors in proportion.", "A label such as O1 counts that element's sites, in the structure's order.", "The formation energy is relative to hcp Sc (ferromagnetic in r²SCAN, unlike the real metal; the moments lower that metal by about 40 meV per Sc atom), fcc Rh and O₂ molecules.", "Our list of phases has no other structure of this formula, so none was compared.", "Its gap is called direct or indirect in the zone of the magnetic cell, which is twice as large as the crystal's primitive cell and folds its bands.", "The calculation leaves out spin–orbit coupling, which is strong on Rh, and can change or remove the moments, and with them the order and any gap.", "r²SCAN can choose the wrong magnetic order, or give one to a crystal that really has none."], "caution": "Some of these results are doubtful; see the notes after them.", "values": {"formation_energy_eV_per_atom": -3.13, "energy_above_hull_meV_per_atom": 68, "cohesive_energy_eV_per_atom": 6.48, "band_gap_eV": 0.68, "gap_is_direct": false, "least_direct_gap_eV": 0.72, "density_g_per_cm3": 4.39, "volume_Å3_per_atom": 11.25, "magnetic_order": "antiferromagnetic", "kind_of_order_is_decided_in_this_method": true, "net_moment_μB_per_formula_unit": 0.0, "dimensions_of_bonding": 3, "is_polar": false, "nearest_neighbours_Å": {"Rh–O": 1.93, "Sc–O": 2.03}, "neighbours": {"Sc": "7 O (6 at 2.03 to 2.20 and 1 at 2.63 Å)", "Rh": "6 O at 1.93 Å [RhO₆ octahedron, angles 86 to 94°]", "O1": "4 Sc at 2.03 to 2.15 Å", "O2": "1 Rh at 1.93 Å and 3 Sc (1 at 2.18, 1 at 2.20 and 1 at 2.63 Å)"}, "shortest_distances_of_other_pairs_Å": {"Sc–Sc": 3.27, "Sc–Rh": 3.42}, "lowest_mixture_of_other_formulas": [{"formula": "Sc2O3", "space_group": "Ia-3", "share_of_atoms": 0.789, "formation_energy_eV_per_atom": -3.857, "structure_is_from": "the Materials Project"}, {"formula": "RhO2", "space_group": "P4_2/mnm", "share_of_atoms": 0.158, "formation_energy_eV_per_atom": -0.956, "structure_is_from": "the Materials Project"}, {"formula": "O2", "space_group": "C2/m", "share_of_atoms": 0.053, "formation_energy_eV_per_atom": -0.028, "structure_is_from": "the Materials Project"}], "energy_above_that_mixture_meV_per_atom": 68}, "structure": {"cell": {"a": 9.207, "c": 8.731}, "sites": [["Sc", "18f", 0.0357, 0.2512, 0.6404], ["Rh", "3a", 0, 0, 0], ["O", "18f", 0.026, 0.218, 0.3956], ["O", "18f", 0.029, 0.1891, 0.8816]], "relaxed_in": "r²SCAN", "before_relaxation": {"source": "a calculated one from the Alexandria database", "space_group": "R-3", "cell": {"a": 9.307, "c": 8.812}, "sites": [["Sc", "18f", 0.0344, 0.2501, 0.64], ["Rh", "3a", 0, 0, 0], ["O", "18f", 0.0255, 0.2172, 0.3952], ["O", "18f", 0.0259, 0.1896, 0.8806]]}}, "notes_on_the_results": {"notes": ["Through its 7 O, Sc shares edges with 8 Sc and 1 Rh, and corners with 2 Sc and 1 Rh. Through its 6 O, Rh shares edges with 6 Sc, and corners with 6 Sc.", "Without a U, the gap in r²SCAN of a compound with moments on an open d shell can be several times too narrow."]}, "run_times": {"relaxation_and_ground_state": ["The learned potential PET-MAD, first guess at the structure, which DFT may not use (19 atoms): 19 s on 4 vCPUs (AMD EPYC).", "r²SCAN single point, 2 runs (19 atoms): 9 s (100 k-points, light settings) and 14 s (54 k-points, spin-polarised) on 4 vCPUs (AMD EPYC).", "r²SCAN single point, 9 runs (spin-polarised): from 5 s (19 atoms, 128 k-points, light settings) to 58 s (76 atoms, 32 k-points, light settings) on 16 vCPUs (AMD EPYC), summing to 3.2 min.", "r²SCAN relaxation (19 atoms, 100 k-points, spin-polarised, 5 steps): 11 s on 16 vCPUs (AMD EPYC).", "r²SCAN single point with band energies, 2 runs (38 atoms, 80 k-points, spin-polarised): 55 s (bands at 39 k-points) and 2.1 min (bands at 174 k-points) on 16 vCPUs (AMD EPYC).", "Together these used 1.8 vCPU-hours."]}}